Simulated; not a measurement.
{"formula": "YAg3Se3", "space_group": "P-31m", "property": "band gap", "method": {"name": "HSE06, without phonons or spin–orbit coupling, but for the values that name the coupling", "program": "dft", "known_error": "In our tests on 80 compounds of Cu or Ag, HSE06 missed the measured gap by 0.35 eV on average, and was usually too narrow."}, "notes": ["The change that spin–orbit coupling makes to the gap is from HSE06 made self-consistent with it."], "values": {"band_gap_eV": 1.54, "gap_type": "direct", "valence_top_at": "Γ", "conduction_bottom_at": "Γ", "least_direct_gap_eV": 1.54, "band_gap_with_spin_orbit_eV": 1.41, "least_direct_gap_with_spin_orbit_eV": 1.41}, "structure": {"cell": {"a": 7.414, "c": 6.968}, "sites": [["Ag", "6k", 0.337, 0, 0.3844], ["Y", "2c", "1/3", "2/3", 0], ["Se", "6k", 0.3361, 0, 0.7824]], "relaxed_in": "r²SCAN", "starting_structure": "a calculated one, made by putting other elements into a structure from the Materials Project or the Crystallography Open Database and relaxing it with the learned potential PET-OMat"}, "ground_state": {"method": "r²SCAN", "program": "dft", "energy_above_hull_meV_per_atom": 29, "band_gap_eV": 1.07, "magnetic_order": "none"}, "run_times": {"this_property": ["HSE06 single point with band energies, 2 runs (14 atoms): 24 s (12 k-points, bands at 2 k-points) and 36 s (4×4×4 k-mesh, bands at 1 k-point) on 16 vCPUs (AMD EPYC).", "r²SCAN+SOC single point with band energies (14 atoms, 3×3×3 k-mesh, with a search for the band edges over many further k-points): 17 s on 16 vCPUs (AMD EPYC).", "HSE06+SOC single point (14 atoms, 12 k-points): 70 s on 16 vCPUs (AMD EPYC).", "Together these used 39 vCPU-minutes."]}}